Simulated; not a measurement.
{"formula": "TlCrSeO6", "space_group": "P312", "property": "orbital make-up of the electronic states", "method": {"name": "r²SCAN, with Löwdin's projections of the states", "program": "our DFT code", "known_error": "In our tests on 61 crystals, our DFT code and VASP agreed within 0.05 eV on a centre and 1 point on a share nine times in ten, but another choice of orbitals often changes a share by 10 to 60% of itself, and typically moves a centre by 0.1 eV, or by 0.3 for an early metal's d and 0.7 for a metal's p."}, "notes": ["Our DFT code projects the states on free atoms' orbitals, made orthogonal by Löwdin's method, and our own script averages over energy, so counts and shares are approximate.", "A shell's centre is the mean energy of the middle 80% of its filled states, over all its element's atoms, and its marks are the means around their 10% and 90% points. Its count includes its share of the bonds, so a formally empty shell has one too.", "What a shell has below the lowest energy that is counted, as in the 2s bands of N, O and F, is left out, so its count can be short.", "Energies are from the Fermi level, and states are counted down to −12 eV, or −17 for Tl 6s. A shell may have gaps between its marks, so its centre is a mean and needn't be a level. Weight in a distant band can pull a mark far out, and the centre too.", "Densities of states are of both spins, and are converged to about 5%, except beside narrow peaks and in dips. Those at the Fermi level are averaged over about 0.1 eV, so beside a steep edge they take in its tail.", "The rest of the states lies in shells that aren't named, such as most elements' outer s, or in no orbital, as between the atoms. Most metals' empty p shells aren't projected on, so their neighbours' counts and shares take in part of that weight.", "These states are calculated without spin–orbit coupling, which would split Se 4p and Tl 6p.", "The remaining notes are on the crystal's structure and ground state.", "Without a U, r²SCAN can turn an insulating oxide or halide with moments into a metal.", "r²SCAN can give a metal moments that are too large, or that the real one lacks, and can choose the wrong order."], "caution": "Some of these results are doubtful; see the notes after them.", "values": {"filled_shells": {"Tl 6s": {"electrons_per_atom": 0.8, "centre_eV": -6.64, "lower_mark_eV": -9.1, "upper_mark_eV": -2.5}, "Tl 6p": {"electrons_per_atom": 0.7, "centre_eV": -4.99, "lower_mark_eV": -7.8, "upper_mark_eV": -2.6}, "Cr 3d": {"electrons_per_atom": 4.1, "centre_eV": -2.17, "lower_mark_eV": -5.9, "upper_mark_eV": -0.2}, "Se 4p": {"electrons_per_atom": 1.5, "centre_eV": -7.54, "lower_mark_eV": -8.8, "upper_mark_eV": -5.4}, "O 2p": {"electrons_per_atom": 4.8, "centre_eV": -3.93, "lower_mark_eV": -7.4, "upper_mark_eV": -1.9}}, "states_at_the_fermi_level_per_eV_per_atom": 0.034, "mean_states_per_eV_per_atom_in_ranges_from_the_fermi_level": {"−1.5 to 0 eV": 0.22, "−0.3 to 0 eV": 0.51, "0 to 0.3 eV": 0.013, "0 to 1.5 eV": 0.06}, "shares_at_the_fermi_level_percent": {"Cr 3d": 61, "O 2p": 34, "Tl 6s": 1, "Se 4p": 1, "Tl 6p": 1, "the rest": 3}, "states_at_the_fermi_level_per_eV_per_atom_of_its_element": {"Tl 6s": 0.003, "Tl 6p": 0.002, "Cr 3d": 0.19, "Se 4p": 0.003, "O 2p": 0.017}}, "structure": {"cell": {"a": 4.987, "c": 4.723}, "sites": [["Tl", "1a", 0, 0, 0], ["Cr", "1d", "1/3", "2/3", 0.5], ["Se", "1f", "2/3", "1/3", 0.5], ["O", "6l", 0.3809, 0.019, 0.7163]], "relaxed_in": "r²SCAN", "starting_structure": "a calculated one from the Alexandria database"}, "ground_state": {"method": "r²SCAN", "program": "our DFT code", "energy_above_hull_meV_per_atom": 83, "magnetic_order": "antiferromagnetic"}, "notes_on_the_results": {"notes": ["Averaged over about 0.1 eV, the curve that gives the ranges' means has 0.196 at its own Fermi level, so the figures at the Fermi level depend much on how the states are smeared and sampled.", "Within 1.5 eV of the Fermi level the density of states, per eV and atom and averaged over about 0.1 eV, is highest (0.74) at −0.30 eV. It stays above half of that from −0.47 to −0.03 eV. Unaveraged, it is under 0.002, as in a gap or a very light band, from about −1.64 to −0.94 eV.", "The remaining notes are on the crystal's structure and ground state.", "A non-collinear magnetic order, of which none was calculated, is likely to be lower."]}, "run_times": {"this_property": ["Our DFT code, r²SCAN single point with density of states (18 atoms, 288 k-points, 1,815-point k-mesh for the density of states, spin-polarised): 6.2 min on 16 vCPUs (Intel Xeon)."]}}